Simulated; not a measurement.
{"formula": "Na3ErV2O8", "space_group": "P2_1/c", "property": "large polarons", "method": {"name": "r²SCAN, by Fröhlich's model and Feynman's solution of it, from the band masses, the Born charges and the vibrations at Γ", "program": "our DFT code", "known_error": "In our tests on six simple semiconductors and halides, the electrons' coupling lay within 20% of the value that follows from measurements in five (listed by Devreese, arXiv:cond-mat/0004497) and was half of it in CuCl (whose measured phonon we took from memory), and holes, edges of d or f bands and compounds of Pb, Bi or Po weren't tested; none of those tests used our PAW files with 4f in the core."}, "notes": ["The remaining notes are on the crystal's structure and ground state.", "Er is calculated as trivalent, with its 4f electrons held in the core, so their moment and levels are left out. Its PAW file is pslibrary's, regenerated with an added f projector that was set by agreement with VASP.", "The gap in r²SCAN is usually too narrow, but the 4f levels that are left out, above all Pr's and Tb's, can really lie inside a wide gap, and make the real one narrower still."], "structure": {"cell": {"a": 5.466, "b": 9.702, "c": 8.77, "beta": 125.48}, "sites": [["Na", "2a", 0, 0, 0], ["Na", "4e", 0.3013, 0.1416, 0.793], ["Er", "2d", 0.5, 0, 0.5], ["V", "4e", 0.2063, 0.6824, 0.2227], ["O", "4e", 0.1373, 0.1309, 0.4705], ["O", "4e", 0.1957, 0.6418, 0.758], ["O", "4e", 0.2658, 0.5986, 0.4064], ["O", "4e", 0.4897, 0.6379, 0.199]], "relaxed_in": "r²SCAN", "starting_structure": "a calculated one from the Materials Project"}, "values": {"electron_frohlich_coupling": null, "electron_polaron_binding_meV": null, "electron_polaron_mass_m_e": null, "hole_frohlich_coupling": null, "hole_polaron_binding_meV": null, "hole_polaron_mass_m_e": null, "mean_longitudinal_polar_phonon_meV": null}, "ground_state": {"method": "r²SCAN", "program": "our DFT code", "energy_above_hull_meV_per_atom": 0, "magnetic_order_without_4f_moments": "none"}, "notes_on_the_results": {"notes": ["A vibration at Γ is too near zero to tell whether the crystal would distort. It lies at 24i cm⁻¹, and its kinetic energy is 90% Na. The model can't be solved with that vibration. ε∞, which doesn't depend on the vibrations, is 3.24."]}, "run_times": {"this_property": ["Our DFT code, r²SCAN DFPT Γ-point phonons, permittivity and Born charges with their ground state (28 atoms, 36 k-points): 52 min on 16 vCPUs (Intel Xeon).", "Our DFT code, r²SCAN single point with band energies, 2 runs (28 atoms, 36 k-points, bands at 105 k-points): 16 to 21 s each on 16 vCPUs.", "Our DFT code, r²SCAN single point with band energies, 4 runs (28 atoms, 36 k-points, bands at 5 k-points): 24 to 34 s each on 4 vCPUs (Intel Xeon), summing to 2.0 min.", "Together these used 14 vCPU-hours."]}}